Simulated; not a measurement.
{"material": "amorphous Mg₀.₆Si₀.₄O₁.₀₂N₀.₂₅ on SiGe", "family": "amorphous insulators on silicon, germanium and other cubic channels", "design": {"channel": "SiGe", "host": "Mg", "guest": "Si", "share": 0.4, "nitrogen": 0.2}, "what": "one periodic stack of amorphous Mg₀.₆Si₀.₄O₁.₀₂N₀.₂₅ and SiGe(001), with two interfaces", "formula": "Mg39Ge44N20O77Si70", "method": "A stack is periodic, with two abrupt interfaces on SiGe(001), and has no native oxide, interlayer, hydrogen or fixed charge. The insulator has just enough extra anions to take the electrons of the faces' cut bonds. The channel is an unstrained, ordered cell of eight atoms, and not a random alloy. The insulator was melted and quenched between the faces by the learned potential PET-MAD, with every mass set to 25 u, under restraints that keep the channel whole, its back bonds free of anions, the anions apart and the film unpolarised. Then r²SCAN relaxed it for up to about eight steps at one k-point, with the channel's inner planes held, and lined up the two sides by the potentials at their atoms. The insulator's edges are medians over 6 cells of the glass alone, which PET-MAD quenched and r²SCAN relaxed. They are from PBE0 with 1/ε∞ of exact exchange, in one snapshot of PET-MAD's zero-point and 300 K vibrations. The channel's edges are HSE06's at r²SCAN's lattice, with the valence edge raised as spin–orbit coupling raises r²SCAN's. The code is our DFT code, but for the channel's lattice and spin–orbit shift and the glass's ε∞, which are VASP's.", "check_against_measurements": {"summary": "This method failed its check, against internal photoemission from one group on 12 channels and photoemission from seven groups on silicon. Between channels, a change in the insulator's conduction edge over the channel's valence edge was 0.68 eV off (root mean square), where 0.5 was allowed and predicting no change gives 0.70. A change of insulator was 0.69 eV off for electrons, against 0.64, and 0.87 for holes, against 0.92. Without silica, both were about twice as far off as predicting no change. Against internal photoemission, the conduction edges of insulators other than silica lay 0.5 eV too low on silicon, on average, and 0.5 eV too high on germanium. Barriers for holes were 0.7 eV too high on average, and Al₂O₃'s and HfO₂'s on silicon 0.9 to 2.3 eV too high. Nine of the alloy channels weren't compared, SiGe among them. The channel's gap, which the barrier for electrons subtracts, is unchecked, as are the density, the permittivity and the bonds.", "properties": {}}, "caveats": ["The potential feels no long-range field, and it sets where the ions near the interface end up, and so the interface's dipole. Melting eight pairs again in r²SCAN moved their mean barriers by up to 0.7 eV, and the standard errors leave that out.", "A stack has a gap if r²SCAN gives it over 0.3 eV at its one k-point. The others are averaged in, and the mean is unsound if they are the majority.", "By our own rule, a cell is partly crystallised if its cations' strongest Bragg peak is over half a perfect crystal's. Glassy ones have 0.15 to 0.4 of it, and some lie between.", "The hybrid's gaps of these glasses can miss those of real films by about 2 eV either way. Silica's is 9.9 eV against a measured 8.9 (Afanas'ev and Stesmans, 2000)."], "this_stack": {"electron_barrier_ev": 2.758, "hole_barrier_ev": 2.138, "r2scan_gap_at_one_k_point_ev": 0.433}, "mean_of_all_stacks": {"electron_barrier_ev": null, "hole_barrier_ev": null, "percent_with_a_gap": 30.0}, "partly_crystallised": false, "strongest_bragg_peak_of_the_cations": 0.181, "mean_atom_of_the_channel_faces": {"bonds_to_insulator_anions": 1.875, "bonds_to_insulator_cations": 0.125, "bonds_along_the_face": 0.0, "share_with_under_four_bonds": 0.125}, "largest_force_left_ev_angstrom": 0.096, "quench_ps": 14.1, "structure_from_learned_potential": {"lattice_angstrom": [[11.106, 0.0, 0.0], [0.0, 11.106, 0.0], [0.0, 0.0, 31.451]], "sites_fractional": [["Si", 0.0089, 0.9825, 0.4427], ["Ge", 0.2812, 0.2819, 0.4373], ["Si", 0.0076, 0.5101, 0.4402], ["Ge", 0.2265, 0.7196, 0.4416], ["Si", 0.5507, 0.012, 0.4598], ["Ge", 0.7379, 0.2073, 0.4363], ["Si", 0.5002, 0.4703, 0.4366], ["Ge", 0.7799, 0.7712, 0.4564], ["Si", 0.1211, 0.3774, 0.3958], ["Ge", 0.3956, 0.1132, 0.4058], ["Si", 0.12, 0.8618, 0.396], ["Ge", 0.3867, 0.6219, 0.3987], ["Si", 0.622, 0.3523, 0.3933], ["Ge", 0.8912, 0.1075, 0.395], ["Si", 0.6346, 0.8738, 0.4048], ["Ge", 0.8702, 0.631, 0.3998], ["Si", 0.0034, 0.2476, 0.3532], ["Ge", 0.2506, 0.9992, 0.3574], ["Si", 0.9983, 0.7432, 0.3522], ["Ge", 0.2497, 0.5039, 0.3532], ["Si", 0.4949, 0.2376, 0.3523], ["Ge", 0.746, 0.9957, 0.354], ["Si", 0.5083, 0.7549, 0.3565], ["Ge", 0.7453, 0.4978, 0.3549], ["Si", 0.1223, 0.125, 0.309], ["Ge", 0.3778, 0.375, 0.309], ["Si", 0.1223, 0.625, 0.309], ["Ge", 0.3778, 0.875, 0.309], ["Si", 0.6223, 0.125, 0.309], ["Ge", 0.8778, 0.375, 0.309], ["Si", 0.6223, 0.625, 0.309], ["Ge", 0.8778, 0.875, 0.309], ["Si", 0.0027, 0.0, 0.2648], ["Ge", 0.2472, 0.25, 0.2648], ["Si", 0.0027, 0.5, 0.2648], ["Ge", 0.2472, 0.75, 0.2648], ["Si", 0.5027, 0.0, 0.2648], ["Ge", 0.7472, 0.25, 0.2648], ["Si", 0.5027, 0.5, 0.2648], ["Ge", 0.7472, 0.75, 0.2648], ["Si", 0.1223, 0.375, 0.2207], ["Ge", 0.3778, 0.125, 0.2207], ["Si", 0.1223, 0.875, 0.2207], ["Ge", 0.3778, 0.625, 0.2207], ["Si", 0.6223, 0.375, 0.2207], ["Ge", 0.8778, 0.125, 0.2207], ["Si", 0.6223, 0.875, 0.2207], ["Ge", 0.8778, 0.625, 0.2207], ["Si", 0.0027, 0.25, 0.1766], ["Ge", 0.2472, 0.0, 0.1766], ["Si", 0.0027, 0.75, 0.1766], ["Ge", 0.2472, 0.5, 0.1766], ["Si", 0.5027, 0.25, 0.1766], ["Ge", 0.7472, 0.0, 0.1766], ["Si", 0.5027, 0.75, 0.1766], ["Ge", 0.7472, 0.5, 0.1766], ["Si", 0.1223, 0.125, 0.1324], ["Ge", 0.3778, 0.375, 0.1324], ["Si", 0.1223, 0.625, 0.1324], ["Ge", 0.3778, 0.875, 0.1324], ["Si", 0.6223, 0.125, 0.1324], ["Ge", 0.8778, 0.375, 0.1324], ["Si", 0.6223, 0.625, 0.1324], ["Ge", 0.8778, 0.875, 0.1324], ["Si", 0.9999, 0.0057, 0.09], ["Ge", 0.2453, 0.2511, 0.0881], ["Si", 0.9966, 0.5064, 0.087], ["Ge", 0.246, 0.7529, 0.0889], ["Si", 0.503, 0.0055, 0.0879], ["Ge", 0.7393, 0.2593, 0.087], ["Si", 0.5015, 0.5068, 0.0883], ["Ge", 0.7502, 0.7488, 0.0868], ["Si", 0.1172, 0.3806, 0.0454], ["Ge", 0.3847, 0.1338, 0.0435], ["Si", 0.123, 0.8843, 0.0476], ["Ge", 0.3873, 0.6443, 0.0455], ["Si", 0.6212, 0.3917, 0.0414], ["Ge", 0.8826, 0.1425, 0.0468], ["Si", 0.6307, 0.8889, 0.0449], ["Ge", 0.8824, 0.6318, 0.0384], ["Si", 0.0236, 0.2371, 0.0009], ["Ge", 0.2362, 0.0219, 0.0022], ["Si", 0.9915, 0.7882, 0.0001], ["Ge", 0.257, 0.505, 0.0078], ["Si", 0.4748, 0.2877, 0.0011], ["Ge", 0.7941, 0.9837, 0.0062], ["Si", 0.5231, 0.7645, 0.9997], ["Ge", 0.7278, 0.5354, 0.9927], ["Mg", 0.5204, 0.4881, 0.6421], ["N", 0.1617, 0.4123, 0.8287], ["Mg", 0.8409, 0.0338, 0.7794], ["Si", 0.328, 0.2902, 0.7133], ["O", 0.2493, 0.7246, 0.9026], ["Mg", 0.0734, 0.9456, 0.9324], ["Si", 0.4391, 0.7101, 0.6198], ["O", 0.8271, 0.9721, 0.6636], ["Si", 0.0253, 0.741, 0.5851], ["Mg", 0.3245, 0.3916, 0.5302], ["N", 0.2351, 0.5552, 0.9541], ["Mg", 0.9209, 0.2293, 0.5764], ["Mg", 0.6399, 0.3462, 0.7252], ["O", 0.8951, 0.9132, 0.468], ["Mg", 0.0558, 0.4112, 0.8948], ["O", 0.9444, 0.9083, 0.7436], ["O", 0.7034, 0.0097, 0.7373], ["O", 0.2606, 0.7798, 0.7381], ["O", 0.4632, 0.286, 0.7311], ["O", 0.7838, 0.3093, 0.5372], ["Mg", 0.2279, 0.2434, 0.6361], ["O", 0.7325, 0.6448, 0.7823], ["O", 0.8367, 0.2516, 0.6369], ["N", 0.1834, 0.0314, 0.7606], ["Si", 0.13, 0.1601, 0.5066], ["O", 0.834, 0.3212, 0.4572], ["Mg", 0.8029, 0.9917, 0.8784], ["O", 0.456, 0.188, 0.5354], ["Si", 0.6227, 0.5172, 0.9057], ["Mg", 0.5479, 0.0002, 0.613], ["O", 0.532, 0.4688, 0.805], ["N", 0.657, 0.8955, 0.5635], ["O", 0.5859, 0.9396, 0.6701], ["O", 0.4577, 0.7003, 0.7704], ["Si", 0.5313, 0.8439, 0.5394], ["O", 0.6122, 0.3826, 0.8804], ["N", 0.1223, 0.0434, 0.4704], ["O", 0.4843, 0.5285, 0.923], ["O", 0.0642, 0.4337, 0.7518], ["O", 0.3611, 0.3808, 0.9929], ["Si", 0.0183, 0.5164, 0.7113], ["Mg", 0.3835, 0.6633, 0.9355], ["Si", 0.1351, 0.6446, 0.9277], ["Mg", 0.0679, 0.0247, 0.5839], ["N", 0.0639, 0.6237, 0.6172], ["N", 0.9096, 0.9028, 0.9793], ["Si", 0.0813, 0.5713, 0.5118], ["O", 0.119, 0.1318, 0.99], ["Si", 0.9557, 0.5163, 0.6229], ["Mg", 0.5399, 0.0897, 0.7267], ["O", 0.6229, 0.6623, 0.9911], ["Mg", 0.1841, 0.766, 0.6824], ["Mg", 0.9867, 0.9971, 0.692], ["Mg", 0.4695, 0.5168, 0.7479], ["O", 0.2154, 0.1683, 0.8411], ["Mg", 0.5883, 0.6397, 0.8139], ["N", 0.0289, 0.5901, 0.896], ["O", 0.6345, 0.3669, 0.6182], ["O", 0.9502, 0.1814, 0.7929], ["O", 0.3805, 0.065, 0.6063], ["Si", 0.8205, 0.5295, 0.7737], ["O", 0.6557, 0.6206, 0.8712], ["Si", 0.5707, 0.5823, 0.5183], ["N", 0.4164, 0.8014, 0.5753], ["Si", 0.2301, 0.8057, 0.8589], ["O", 0.1268, 0.6058, 0.698], ["N", 0.1155, 0.6093, 0.4588], ["Mg", 0.8854, 0.3299, 0.813], ["Mg", 0.3085, 0.0429, 0.808], ["Mg", 0.4015, 0.9644, 0.9126], ["O", 0.4463, 0.5261, 0.5355], ["Mg", 0.6296, 0.1998, 0.5394], ["Si", 0.9709, 0.2673, 0.6602], ["O", 0.9799, 0.7496, 0.8083], ["N", 0.2193, 0.7196, 0.8165], ["O", 0.0268, 0.6888, 0.5355], ["O", 0.2398, 0.2982, 0.7559], ["O", 0.7301, 0.7841, 0.7057], ["Mg", 0.4418, 0.8289, 0.713], ["N", 0.9711, 0.4719, 0.4928], ["O", 0.9576, 0.2775, 0.9562], ["O", 0.9881, 0.183, 0.7011], ["O", 0.4796, 0.0512, 0.7943], ["Mg", 0.8532, 0.7581, 0.7511], ["O", 0.2735, 0.7753, 0.492], ["O", 0.393, 0.9933, 0.7157], ["Mg", 0.281, 0.9139, 0.6183], ["O", 0.3236, 0.9163, 0.8586], ["O", 0.2983, 0.3815, 0.674], ["Si", 0.3442, 0.1555, 0.5661], ["O", 0.0567, 0.2059, 0.6224], ["Si", 0.9101, 0.1995, 0.9143], ["Si", 0.5277, 0.3588, 0.8373], ["Mg", 0.0624, 0.5922, 0.83], ["Si", 0.9018, 0.334, 0.5031], ["O", 0.6837, 0.5742, 0.5499], ["O", 0.8148, 0.5686, 0.6299], ["N", 0.1656, 0.9504, 0.6729], ["N", 0.0018, 0.4213, 0.6664], ["O", 0.2514, 0.9756, 0.9486], ["N", 0.2145, 0.0849, 0.5462], ["Mg", 0.8021, 0.9829, 0.5182], ["O", 0.4613, 0.814, 0.9561], ["Mg", 0.6136, 0.2123, 0.9087], ["N", 0.2948, 0.5337, 0.7621], ["Mg", 0.73, 0.704, 0.5905], ["Mg", 0.2562, 0.9447, 0.5044], ["O", 0.5965, 0.5208, 0.4716], ["Si", 0.1963, 0.4297, 0.7766], ["O", 0.0808, 0.7543, 0.9595], ["Mg", 0.04, 0.1183, 0.8421], ["O", 0.4778, 0.9436, 0.5001], ["Mg", 0.7298, 0.6158, 0.6854], ["O", 0.9918, 0.0812, 0.9046], ["O", 0.9368, 0.4221, 0.5843], ["O", 0.6437, 0.2118, 0.6849], ["Mg", 0.3598, 0.3962, 0.9285], ["Mg", 0.105, 0.8643, 0.7679], ["O", 0.8996, 0.0469, 0.567], ["Mg", 0.0847, 0.1888, 0.7536], ["N", 0.7471, 0.5111, 0.9371], ["O", 0.706, 0.0297, 0.8288], ["O", 0.579, 0.6706, 0.6295], ["N", 0.666, 0.1046, 0.4788], ["O", 0.3929, 0.3325, 0.8571], ["Si", 0.2491, 0.0223, 0.7117], ["O", 0.2291, 0.2661, 0.4907], ["O", 0.6568, 0.1376, 0.6013], ["O", 0.9346, 0.2909, 0.8749], ["O", 0.1228, 0.8542, 0.5879], ["O", 0.504, 0.2527, 0.9528], ["Mg", 0.3247, 0.6613, 0.5389], ["O", 0.3641, 0.7836, 0.6573], ["O", 0.0941, 0.8625, 0.8727], ["Si", 0.3055, 0.6814, 0.774], ["Si", 0.6861, 0.2393, 0.6373], ["O", 0.5918, 0.2342, 0.8235], ["O", 0.9037, 0.5082, 0.8168], ["O", 0.5253, 0.0724, 0.8815], ["O", 0.7639, 0.3933, 0.7678], ["O", 0.3917, 0.3909, 0.459], ["O", 0.5874, 0.5037, 0.7013], ["O", 0.7741, 0.1451, 0.9157], ["O", 0.5456, 0.7248, 0.5083], ["O", 0.269, 0.1676, 0.6916], ["Mg", 0.2115, 0.5274, 0.6473], ["Mg", 0.8405, 0.6309, 0.8925], ["Si", 0.9619, 0.8398, 0.8475], ["O", 0.8577, 0.8126, 0.8822], ["Si", 0.2432, 0.3064, 0.8553], ["Si", 0.7163, 0.9266, 0.6943], ["O", 0.2101, 0.3269, 0.9053], ["O", 0.3692, 0.5785, 0.6209], ["O", 0.2034, 0.5267, 0.5347], ["O", 0.9341, 0.9747, 0.8316], ["Mg", 0.7589, 0.4429, 0.5804], ["N", 0.0022, 0.2302, 0.518], ["Mg", 0.8043, 0.9477, 0.6035], ["N", 0.8885, 0.5818, 0.7277], ["O", 0.3016, 0.289, 0.5835], ["O", 0.8878, 0.7917, 0.5921], ["Si", 0.5724, 0.0855, 0.8312]]}, "structure_after_r2scan": {"lattice_angstrom": [[11.106, 0.0, 0.0], [0.0, 11.106, 0.0], [0.0, 0.0, 31.451]], "sites_fractional": [["Si", 0.0037, 0.9798, 0.444], ["Ge", 0.2773, 0.2791, 0.4383], ["Si", 0.0099, 0.5113, 0.4392], ["Ge", 0.2283, 0.7242, 0.4435], ["Si", 0.5544, 0.0155, 0.4591], ["Ge", 0.737, 0.2147, 0.4352], ["Si", 0.4972, 0.4693, 0.4361], ["Ge", 0.7798, 0.7691, 0.4591], ["Si", 0.1214, 0.3759, 0.3947], ["Ge", 0.393, 0.111, 0.406], ["Si", 0.1193, 0.8632, 0.3969], ["Ge", 0.3862, 0.6253, 0.3991], ["Si", 0.6203, 0.355, 0.3919], ["Ge", 0.891, 0.1093, 0.3955], ["Si", 0.6364, 0.8726, 0.4039], ["Ge", 0.8672, 0.6334, 0.3991], ["Si", 0.0026, 0.2471, 0.3528], ["Ge", 0.2491, 0.998, 0.3572], ["Si", 0.9988, 0.7436, 0.3529], ["Ge", 0.2504, 0.5047, 0.3539], ["Si", 0.4937, 0.2367, 0.3525], ["Ge", 0.7462, 0.9959, 0.3543], ["Si", 0.5084, 0.7559, 0.3562], ["Ge", 0.7461, 0.4981, 0.3545], ["Si", 0.1223, 0.125, 0.309], ["Ge", 0.3778, 0.375, 0.309], ["Si", 0.1223, 0.625, 0.309], ["Ge", 0.3778, 0.875, 0.309], ["Si", 0.6223, 0.125, 0.309], ["Ge", 0.8778, 0.375, 0.309], ["Si", 0.6223, 0.625, 0.309], ["Ge", 0.8778, 0.875, 0.309], ["Si", 0.0027, 0.0, 0.2648], ["Ge", 0.2472, 0.25, 0.2648], ["Si", 0.0027, 0.5, 0.2648], ["Ge", 0.2472, 0.75, 0.2648], ["Si", 0.5027, 0.0, 0.2648], ["Ge", 0.7472, 0.25, 0.2648], ["Si", 0.5027, 0.5, 0.2648], ["Ge", 0.7472, 0.75, 0.2648], ["Si", 0.1223, 0.375, 0.2207], ["Ge", 0.3778, 0.125, 0.2207], ["Si", 0.1223, 0.875, 0.2207], ["Ge", 0.3778, 0.625, 0.2207], ["Si", 0.6223, 0.375, 0.2207], ["Ge", 0.8778, 0.125, 0.2207], ["Si", 0.6223, 0.875, 0.2207], ["Ge", 0.8778, 0.625, 0.2207], ["Si", 0.0027, 0.25, 0.1766], ["Ge", 0.2472, 0.0, 0.1766], ["Si", 0.0027, 0.75, 0.1766], ["Ge", 0.2472, 0.5, 0.1766], ["Si", 0.5027, 0.25, 0.1766], ["Ge", 0.7472, 0.0, 0.1766], ["Si", 0.5027, 0.75, 0.1766], ["Ge", 0.7472, 0.5, 0.1766], ["Si", 0.1223, 0.125, 0.1324], ["Ge", 0.3778, 0.375, 0.1324], ["Si", 0.1223, 0.625, 0.1324], ["Ge", 0.3778, 0.875, 0.1324], ["Si", 0.6223, 0.125, 0.1324], ["Ge", 0.8778, 0.375, 0.1324], ["Si", 0.6223, 0.625, 0.1324], ["Ge", 0.8778, 0.875, 0.1324], ["Si", 0.9993, 0.0042, 0.0897], ["Ge", 0.2441, 0.251, 0.088], ["Si", 0.9954, 0.5058, 0.087], ["Ge", 0.2459, 0.7529, 0.0889], ["Si", 0.5013, 0.0057, 0.0881], ["Ge", 0.7371, 0.2605, 0.0873], ["Si", 0.5001, 0.507, 0.0879], ["Ge", 0.7501, 0.7471, 0.0863], ["Si", 0.1144, 0.3795, 0.0449], ["Ge", 0.3817, 0.1319, 0.043], ["Si", 0.1205, 0.8806, 0.0468], ["Ge", 0.3832, 0.6415, 0.0438], ["Si", 0.6169, 0.3897, 0.0404], ["Ge", 0.8786, 0.1421, 0.047], ["Si", 0.6243, 0.8841, 0.0448], ["Ge", 0.8793, 0.6274, 0.0368], ["Si", 0.0196, 0.2342, 0.0011], ["Ge", 0.2319, 0.0202, 0.002], ["Si", 0.9892, 0.7841, 0.9995], ["Ge", 0.2521, 0.5019, 0.0061], ["Si", 0.4692, 0.2859, 0.0002], ["Ge", 0.7958, 0.9758, 0.0094], ["Si", 0.5207, 0.7588, 0.9982], ["Ge", 0.7227, 0.5298, 0.991], ["Mg", 0.5208, 0.4964, 0.6395], ["N", 0.1518, 0.4125, 0.8272], ["Mg", 0.8325, 0.0362, 0.7787], ["Si", 0.3175, 0.3036, 0.7113], ["O", 0.2412, 0.7202, 0.9], ["Mg", 0.0693, 0.9454, 0.9321], ["Si", 0.4427, 0.7166, 0.6191], ["O", 0.8429, 0.971, 0.6624], ["Si", 0.0296, 0.7425, 0.5806], ["Mg", 0.3326, 0.386, 0.5297], ["N", 0.2283, 0.5513, 0.9521], ["Mg", 0.9195, 0.2305, 0.5753], ["Mg", 0.6306, 0.3519, 0.7222], ["O", 0.8879, 0.9121, 0.4682], ["Mg", 0.0484, 0.4113, 0.8901], ["O", 0.9402, 0.9099, 0.7436], ["O", 0.7052, 0.0184, 0.7328], ["O", 0.2501, 0.782, 0.7357], ["O", 0.4505, 0.3198, 0.7296], ["O", 0.7809, 0.3176, 0.5349], ["Mg", 0.2171, 0.2622, 0.6346], ["O", 0.7203, 0.6465, 0.7806], ["O", 0.8294, 0.2596, 0.6362], ["N", 0.1761, 0.0336, 0.7533], ["Si", 0.1234, 0.1565, 0.5087], ["O", 0.8327, 0.3294, 0.455], ["Mg", 0.783, 0.9881, 0.8767], ["O", 0.4462, 0.204, 0.5314], ["Si", 0.614, 0.5114, 0.9039], ["Mg", 0.5602, 0.0053, 0.6057], ["O", 0.5212, 0.4688, 0.804], ["N", 0.6652, 0.8947, 0.5616], ["O", 0.6048, 0.9596, 0.6627], ["O", 0.4442, 0.705, 0.7702], ["Si", 0.5369, 0.8449, 0.5376], ["O", 0.6034, 0.377, 0.8779], ["N", 0.1102, 0.0333, 0.4757], ["O", 0.476, 0.5229, 0.9218], ["O", 0.0537, 0.4435, 0.7511], ["O", 0.3544, 0.3766, 0.9909], ["Si", 0.0085, 0.5244, 0.7102], ["Mg", 0.3764, 0.6604, 0.9338], ["Si", 0.1273, 0.6412, 0.9259], ["Mg", 0.0732, 0.0323, 0.5973], ["N", 0.067, 0.63, 0.6145], ["N", 0.9081, 0.9012, 0.9797], ["Si", 0.0866, 0.5677, 0.5101], ["O", 0.1176, 0.1326, 0.9898], ["Si", 0.9565, 0.523, 0.6211], ["Mg", 0.5467, 0.08, 0.7083], ["O", 0.6241, 0.6615, 0.9887], ["Mg", 0.1726, 0.7768, 0.6789], ["Mg", 0.991, 0.0069, 0.6945], ["Mg", 0.4583, 0.5088, 0.7457], ["O", 0.2016, 0.1691, 0.8369], ["Mg", 0.5766, 0.6393, 0.8124], ["N", 0.0196, 0.5896, 0.8941], ["O", 0.6325, 0.3787, 0.6141], ["O", 0.9403, 0.1831, 0.7923], ["O", 0.3947, 0.0653, 0.6011], ["Si", 0.8082, 0.5313, 0.7721], ["O", 0.6444, 0.6166, 0.8699], ["Si", 0.5729, 0.5837, 0.5168], ["N", 0.423, 0.8053, 0.5743], ["Si", 0.2161, 0.8057, 0.8577], ["O", 0.1132, 0.6181, 0.6964], ["N", 0.1205, 0.6067, 0.4567], ["Mg", 0.8684, 0.3297, 0.8118], ["Mg", 0.2941, 0.0425, 0.8049], ["Mg", 0.3919, 0.9668, 0.9102], ["O", 0.4518, 0.5238, 0.535], ["Mg", 0.6221, 0.2147, 0.5356], ["Si", 0.9628, 0.2764, 0.66], ["O", 0.9621, 0.751, 0.8082], ["N", 0.2028, 0.7262, 0.8137], ["O", 0.031, 0.6887, 0.5315], ["O", 0.2269, 0.302, 0.7532], ["O", 0.728, 0.7906, 0.7033], ["Mg", 0.4216, 0.8238, 0.7175], ["N", 0.9744, 0.4722, 0.4911], ["O", 0.947, 0.2731, 0.9576], ["O", 0.9817, 0.1928, 0.7011], ["O", 0.4636, 0.0361, 0.795], ["Mg", 0.845, 0.7602, 0.7509], ["O", 0.2691, 0.7743, 0.495], ["O", 0.3911, 0.9929, 0.7087], ["Mg", 0.297, 0.9199, 0.6159], ["O", 0.3064, 0.9185, 0.8579], ["O", 0.2809, 0.3946, 0.6728], ["Si", 0.3426, 0.1592, 0.5649], ["O", 0.0497, 0.2145, 0.6229], ["Si", 0.9038, 0.1967, 0.9149], ["Si", 0.5173, 0.3557, 0.8348], ["Mg", 0.0475, 0.5948, 0.8274], ["Si", 0.8998, 0.3373, 0.5014], ["O", 0.6889, 0.5803, 0.5468], ["O", 0.8162, 0.5764, 0.6274], ["N", 0.1634, 0.9648, 0.6643], ["N", 0.9952, 0.4293, 0.6654], ["O", 0.2467, 0.9751, 0.9483], ["N", 0.2065, 0.0906, 0.5503], ["Mg", 0.809, 0.9919, 0.5205], ["O", 0.457, 0.8086, 0.9549], ["Mg", 0.6081, 0.2092, 0.9077], ["N", 0.284, 0.5364, 0.7606], ["Mg", 0.7326, 0.7082, 0.5884], ["Mg", 0.1947, 0.9183, 0.5205], ["O", 0.5954, 0.5194, 0.4702], ["Si", 0.185, 0.4331, 0.7751], ["O", 0.0762, 0.7508, 0.9584], ["Mg", 0.025, 0.1245, 0.8433], ["O", 0.4943, 0.9463, 0.4997], ["Mg", 0.7236, 0.6222, 0.6832], ["O", 0.9912, 0.0831, 0.9057], ["O", 0.9393, 0.428, 0.5825], ["O", 0.6257, 0.2224, 0.6791], ["Mg", 0.3481, 0.3936, 0.9266], ["Mg", 0.0997, 0.8647, 0.7673], ["O", 0.909, 0.0487, 0.5698], ["Mg", 0.0766, 0.1923, 0.754], ["N", 0.7389, 0.5045, 0.9352], ["O", 0.6947, 0.0291, 0.8257], ["O", 0.5821, 0.6753, 0.6282], ["N", 0.6644, 0.1145, 0.4763], ["O", 0.3828, 0.3303, 0.8553], ["Si", 0.2482, 0.0316, 0.7054], ["O", 0.2226, 0.2613, 0.4906], ["O", 0.6558, 0.1513, 0.5953], ["O", 0.9255, 0.2869, 0.8746], ["O", 0.1292, 0.8561, 0.579], ["O", 0.5, 0.2462, 0.9526], ["Mg", 0.3293, 0.657, 0.5408], ["O", 0.3659, 0.7873, 0.6568], ["O", 0.0804, 0.8583, 0.873], ["Si", 0.2927, 0.683, 0.7725], ["Si", 0.6796, 0.2497, 0.6326], ["O", 0.5751, 0.23, 0.8192], ["O", 0.8895, 0.508, 0.8159], ["O", 0.5206, 0.0697, 0.8801], ["O", 0.7522, 0.3947, 0.7657], ["O", 0.388, 0.39, 0.458], ["O", 0.5827, 0.5116, 0.6989], ["O", 0.7684, 0.1399, 0.9154], ["O", 0.5437, 0.7249, 0.5063], ["O", 0.2752, 0.1771, 0.6876], ["Mg", 0.2103, 0.5412, 0.6465], ["Mg", 0.8293, 0.6276, 0.8901], ["Si", 0.948, 0.8408, 0.8477], ["O", 0.8425, 0.8122, 0.8817], ["Si", 0.2336, 0.305, 0.8528], ["Si", 0.7261, 0.9321, 0.6911], ["O", 0.1997, 0.3225, 0.9029], ["O", 0.3694, 0.5864, 0.618], ["O", 0.2084, 0.5231, 0.5328], ["O", 0.9228, 0.9772, 0.8325], ["Mg", 0.7623, 0.4505, 0.5781], ["N", 0.9933, 0.2284, 0.5158], ["Mg", 0.8133, 0.9436, 0.6034], ["N", 0.8771, 0.5849, 0.7267], ["O", 0.3038, 0.2922, 0.5842], ["O", 0.8938, 0.7927, 0.5882], ["Si", 0.5593, 0.0815, 0.8285]]}, "definitions": "The barrier for holes is the channel's valence edge less the insulator's, and that for electrons is the insulator's conduction edge less the channel's. By our own rule, the glass's valence edge passes over one filled level for every 20 anions, which in oxides usually puts it 0.2 to 0.7 eV under the highest, and with nitrogen can put it further. Its conduction edge passes over up to as many empty levels that are spread over fewer than ten atoms.", "notes_on_the_results": {"why_null": "Most of this design's stacks have no gap, so charge can cross their interfaces and pin the line-up. The mean barriers are left null, as are those of each stack with no gap."}, "run_times": ["r²SCAN and HSE06 on the channel's crystal in our DFT code (8 atoms): 40 s on 16 vCPUs (AMD EPYC).", "melt, quench and vibrations of the glass with PET-MAD, 6 runs (125 atoms): 2,626 to 3,524 s each on 4 vCPUs (AMD EPYC).", "r²SCAN relaxation of the glass in our DFT code, 6 runs (125 atoms): 134 to 455 s each on 16 vCPUs (AMD EPYC, Intel Xeon).", "levels of the glass in our DFT code, once with HSE06 and twice with dielectric-dependent PBE0, 6 runs (125 atoms): 234 to 472 s each on 16 vCPUs (AMD EPYC, Intel Xeon).", "melt and quench of the insulator on the channel with PET-MAD, 10 runs (250 atoms): 728 to 2,242 s each on 16 vCPUs (AMD EPYC, Intel Xeon).", "r²SCAN relaxation of the stack in our DFT code, 10 runs (250 atoms): 148 to 385 s each on 16 vCPUs (AMD EPYC, Intel Xeon)."]}